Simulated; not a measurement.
{"formula": "V2Te3Se", "space_group": "C2/m", "property": "electric field gradients and quadrupole couplings", "method": {"name": "r²SCAN+rVV10", "program": "dft", "known_error": "In our tests on 74 crystals, none a known magnet or with a U, 83 quadrupole couplings lay typically 10% from the measured ones, but small ones can be far off, and in four salts with nearly degenerate d orbitals Fe's Mössbauer splittings were mostly 1.6 to 3 times too large."}, "notes": ["The gradients are for atoms at rest. Vzz is the tensor's principal value of largest size. A coupling is the size of eQVzz/h, for the isotope's tabulated quadrupole moment Q (Stone, IAEA, INDC(NDS)-0833, 2021). A site's number counts its element's sites in the structure's order.", "Spin–orbit coupling is left out, which can move the gradients at and beside Te. In our tests it moved some heavy elements' by next to nothing, and Bi's in Bi₂Se₃ by over half.", "At Te1, Te2, Te3 and Se, a coarser mesh of k-points may change the gradient by up to a quarter, or by 0.04 × 10²¹ V/m² where it is small.", "The gradients are those of the magnetic state, whose order, uneven filling of the orbitals or slight distortion can give a site a gradient or an asymmetry that the structure's symmetry forbids. Where it makes a site's atoms differ, the largest is given. An NQR line leaves out the hyperfine field of that order, which would split it.", "The remaining notes are on the crystal's structure and ground state.", "Without a U, r²SCAN+rVV10 can turn an insulating sulfide or selenide with moments into a metal, as r²SCAN did GaV₄S₈ in our tests, though most such metals had no gap in HSE06 either.", "r²SCAN+rVV10 can give a metal moments that are too large, or that the real one lacks, and can choose the wrong order.", "r²SCAN's large moments on V made several metals' volumes over 5% too large in our tests."], "caution": "The crystal's structure or ground state is in some doubt; see the notes after the results.", "values": {"sites": {"V1": {"Vzz_1e21_V_per_m2": 3.86, "asymmetry": 0.48, "Vzz_axis": "along b", "isotope": "51V", "quadrupole_coupling_size_MHz": 4.86, "highest_NQR_line_MHz": 1.02}, "V2": {"Vzz_1e21_V_per_m2": 3.27, "asymmetry": 0.44, "Vzz_axis": "along b", "isotope": "51V", "quadrupole_coupling_size_MHz": 4.12, "highest_NQR_line_MHz": 0.865}, "Te1": {"Vzz_1e21_V_per_m2": 16.7, "asymmetry": 0.31}, "Te2": {"Vzz_1e21_V_per_m2": 16.6, "asymmetry": 0.52}, "Te3": {"Vzz_1e21_V_per_m2": -13.5, "asymmetry": 0.49}, "Se": {"Vzz_1e21_V_per_m2": -3.99, "asymmetry": 0.29}}}, "structure": {"cell": {"a": 14.129, "b": 3.552, "c": 13.078, "beta": 116.79}, "sites": [["V", "4i", 0.2473, 0, 0.3549], ["V", "4i", 0.2435, 0, 0.8491], ["Te", "4i", 0.1316, 0, 0.4802], ["Te", "4i", 0.1364, 0, 0.9807], ["Te", "4i", 0.3954, 0, 0.7822], ["Se", "4i", 0.3754, 0, 0.2756]], "relaxed_in": "r²SCAN+rVV10", "starting_structure": "a calculated one from the Alexandria database"}, "ground_state": {"method": "r²SCAN+rVV10", "program": "dft", "energy_above_hull_meV_per_atom": 80, "magnetic_order": "ferromagnetic", "kind_of_order_is_decided_in_this_method": false}, "notes_on_the_results": {"notes": ["By Löwdin's projections, V1's d orbitals hold 3.88 electrons, and dxy + dx²−y² − (dxz + dyz)/2 − dz² is +0.14, with z along the axis of Vzz; V2's d orbitals hold 3.85 electrons, and dxy + dx²−y² − (dxz + dyz)/2 − dz² is +0.19, with z along the axis of Vzz. These counts move charge from anions to cations, so they compare only between sites with like neighbours, and to about 0.03 electron. A positive imbalance makes Vzz more positive, but uneven p orbitals, which aren't counted, often outweigh it.", "The remaining notes are on the crystal's structure and ground state.", "The magnetic order is undecided, since the lowest states are too close to rank with confidence."]}, "run_times": {"this_property": ["r²SCAN+rVV10 single point with electric field gradients, 2 runs (12 atoms, spin-polarised): 1.8 min (735 k-points) and 2.0 min (400 k-points) on 16 vCPUs.", "r²SCAN+rVV10 single point (12 atoms, 392 k-points, spin-polarised): 2.8 min on 16 vCPUs (Intel Xeon).", "Together these used 1.7 vCPU-hours."]}}